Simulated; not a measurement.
{"formula": "Mg3(BO3)2", "space_group": "Pnnm", "property": "band gap under pressure", "method": {"name": "r²SCAN, from cells of slightly less and more volume with the shape and atoms relaxed, at 0 K", "program": "dft", "known_error": "In our tests of r²SCAN on nine mostly stiff crystals without moments, the gap's dE/d ln V was on average 1.0 eV from the measured one and its dE/dP 7 meV per GPa, though a soft crystal's error per GPa can be many times that."}, "notes": ["The remaining notes are on the crystal's structure and ground state.", "The gap in r²SCAN is typically 20 to 30% too narrow, by our tests."], "structure": {"cell": {"a": 4.499, "b": 5.39, "c": 8.411}, "sites": [["Mg", "2a", 0, 0, 0], ["Mg", "4f", 0, 0.5, 0.1867], ["B", "4g", 0.4539, 0.2555, 0], ["O", "4g", 0.2508, 0.6793, 0], ["O", "8h", 0.2019, 0.7044, 0.3609]], "relaxed_in": "r²SCAN", "starting_structure": "a measured one from the Crystallography Open Database"}, "values": {"gap_slope_with_pressure_meV_per_GPa": 68.1, "gap_slope_with_log_volume_eV": -9.17, "least_direct_gap_slope_with_log_volume_eV": -9.31, "hydrostatic_bulk_modulus_GPa": 135}, "ground_state": {"method": "r²SCAN", "program": "dft", "energy_above_hull_meV_per_atom": 0, "band_gap_eV": 6.19, "magnetic_order": "none"}, "notes_on_the_results": {"notes": ["With 2% less and more volume (steps of 0.02 in ln V), and the shape and atoms relaxed, the pressure changes by +2.81 and −2.57 GPa, which is a bulk modulus of 135 GPa. Each 1% of volume changes a by 0.24%, b by 0.41% and c by 0.35%.", "The r²SCAN gap changes by +185 meV when squeezed and by −182 meV when stretched, so dE/d ln V is −9.17 eV and dE/dP is 68.1 meV per GPa.", "The least direct gap changes by +188 meV when squeezed and by −185 meV when stretched, so its dE/d ln V is −9.31 eV and its dE/dP is 69.2 meV per GPa."]}, "run_times": {"this_property": ["r²SCAN relaxation in a fixed cell, 6 runs (22 atoms, 180 k-points): from 7 s (1 step) to 17 s (6 steps) on 16 vCPUs (AMD EPYC), summing to 67 s.", "r²SCAN single point with band energies, 3 runs (22 atoms, 48 k-points): from 6 s (bands at 59 k-points) to 7 s (bands at 43 k-points) on 16 vCPUs (AMD EPYC), summing to 19 s.", "Together these used 23 vCPU-minutes."]}}